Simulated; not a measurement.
{"formula": "CuGaSnSe4", "space_group": "I-4", "property": "effective masses", "method": {"name": "r²SCAN+rVV10 without spin–orbit coupling or phonons, as the bare bands' conductivity masses, averaged over each edge's carriers at 300 K", "program": "The DFT code and BoltzTraP2 26.3.1"}, "notes": ["A carrier's mass is the harmonic mean over directions.", "The distance to the next band is the least at one k-point, among the states within 0.1 eV of the edge.", "Spin–orbit coupling on its heavy atoms can change the masses markedly.", "The remaining notes are on the crystal's structure and ground state.", "r²SCAN+rVV10 puts Cu's and Ag's filled d levels too high, so such a compound's gap is typically 0.6 to 1.1 eV too narrow, and can close."], "caution": "Some of these results are doubtful; see the notes after them.", "structure": {"cell": {"a": 5.562, "c": 11.108}, "sites": [["Cu", "2a", 0, 0, 0], ["Ga", "2b", 0, 0, 0.5], ["Sn", "2c", 0, 0.5, 0.25], ["Se", "8g", 0.2249, 0.2737, 0.8746]], "relaxed_in": "r²SCAN+rVV10", "starting_structure": "a calculated one from the Materials Project"}, "values": {"electron_mass_mₑ": 0.15, "electron_masses_by_direction_mₑ": {"in the ab plane": 0.14, "along c": 0.2}, "electron_density_of_states_mass_mₑ": 0.14, "effective_density_of_conduction_states_at_300_K_per_cm3": 1.3e+18, "conduction_bottom_at": "Γ", "distance_to_the_next_conduction_band_eV": 1.36, "hole_mass_mₑ": 0.84, "hole_masses_by_direction_mₑ": {"in the ab plane": 0.83, "along c": 0.85}, "hole_density_of_states_mass_mₑ": 2.8, "effective_density_of_valence_states_at_300_K_per_cm3": 1.2e+20, "valence_top_at": "Γ", "distance_to_the_next_valence_band_eV": 0.0}, "ground_state": {"method": "r²SCAN+rVV10", "program": "dft", "energy_above_hull_meV_per_atom": 12, "magnetic_order": "none"}, "notes_on_the_results": {"notes": ["The gap of these bands, 0.78 eV, is well under HSE06's with spin–orbit coupling, 1.31, so a light band's mass is probably too light."], "on_the_method": {"known_error": "These bands' gap is far from HSE06's, which our tests don't cover, and a light band's mass can then be off by a factor of two or more."}}, "run_times": {"this_property": ["r²SCAN+rVV10 single point with band energies (7 atoms, 128 k-points, bands at 49 k-points): 18 s on 4 vCPUs (AMD EPYC).", "r²SCAN+rVV10 single point with band energies, 5 runs (7 atoms, 128 k-points): from 13 s (bands at 261 k-points) to 18 s (bands at 271 k-points) on 16 vCPUs (AMD EPYC), summing to 76 s.", "BoltzTraP2, band interpolation and Boltzmann transport (7 atoms, 4 bands, 831 irreducible k-points): 27 s on 4 vCPUs (AMD EPYC).", "Together these used 23 vCPU-minutes."]}}